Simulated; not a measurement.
{"formula": "Rb2CO3", "space_group": "P2_1/c", "property": "Seebeck coefficient against doping and temperature", "of": {"carriers": "electrons"}, "method": {"name": "Boltzmann equation at a constant relaxation time, on r²SCAN's bands with spin–orbit coupling", "program": "The DFT code and BoltzTraP2 26.3.1", "known_error": "In our only tests with gaps over 1 eV in r²SCAN, on three oxides and TiCoSb, whose gaps reach 2.2 eV, it fell short of all 14 measured coefficients, typically by a third. Our checks add no k-points between the lines that a note describes, so a value can occasionally be off by several times what they show, above all where many bands cross near an edge, as in a supercell."}, "notes": ["Each mass is that of one parabolic band with as many electrons and the same conductivity or Seebeck coefficient.", "The values without an axis are for grains of all orientations side by side. In so low a symmetry the axes are the conductivity's principal ones, which are found anew at each doping and temperature.", "While one sign of carrier conducts, the coefficient depends on how the relaxation time changes with energy, and not on its length. The second set of values has scattering in proportion to the density of states, which in doped crystals missed measurements by more, nearly always falling short, and sometimes had the wrong sign.", "The highest power factor is sought among the dopings of 10¹⁷ to 10²¹ per cm³ that give the coefficient the carriers' own sign, and leave the Fermi level within 0.5 eV of the gap.", "Doping only moves the Fermi level in the static crystal's bands, which is crude at 10²¹ per cm³. Phonon drag and polarons are left out, and whether the crystal can be so doped or so heated isn't calculated.", "The remaining notes are on the crystal's structure and ground state.", "The gap in r²SCAN is typically 20 to 30% too narrow, by our tests."], "structure": {"cell": {"a": 5.866, "b": 10.044, "c": 7.399, "beta": 98.32}, "sites": [["Rb", "4e", 0.2371, 0.2258, 0.474], ["Rb", "4e", 0.2596, 0.5824, 0.3102], ["C", "4e", 0.2521, 0.5823, 0.7401], ["O", "4e", 0.089, 0.6332, 0.8177], ["O", "4e", 0.2379, 0.0397, 0.1826], ["O", "4e", 0.4301, 0.6528, 0.7164]], "relaxed_in": "r²SCAN", "starting_structure": "a measured one from the Crystallography Open Database"}, "values": {"net_doping_per_cm3": [1e+18, 1e+19, 1e+20, 1e+21], "seebeck_coefficient_microvolt_per_K": {"300 K": [-421, -229, -77, null], "600 K": [-511, -315, -137, null], "900 K": [-564, -367, -181, null]}, "seebeck_coefficient_with_scattering_by_density_of_states_microvolt_per_K": {"300 K": [-376, -187, -51, null], "600 K": [-464, -269, -99, null], "900 K": [-515, -319, -137, null]}, "seebeck_coefficient_by_axis_microvolt_per_K": {"best conducting": {"300 K": [-421, -229, -78, null], "600 K": [-512, -316, -138, null], "900 K": [-566, -369, -183, null]}, "second": {"300 K": [null, null, -76, null], "600 K": [-510, -314, -136, null], "900 K": [-563, -366, -179, null]}, "third": {"300 K": [-420, -228, -77, null], "600 K": [-510, -314, -136, null], "900 K": [-564, -366, -180, null]}}, "conductivity_over_relaxation_time_1e18_per_ohm_m_s": {"300 K": [0.049, 0.49, 4.7, null], "600 K": [0.048, 0.48, 4.7, null], "900 K": [0.047, 0.47, 4.6, null]}, "conductivity_over_relaxation_time_by_axis_1e18_per_ohm_m_s": {"best conducting": {"300 K": [0.054, 0.53, 5.2, null], "600 K": [0.053, 0.53, 5.2, null], "900 K": [0.052, 0.52, 5.1, null]}, "second": {"300 K": [null, null, 4.5, null], "600 K": [0.046, 0.46, 4.4, null], "900 K": [0.044, 0.44, 4.3, null]}, "third": {"300 K": [0.046, 0.46, 4.5, null], "600 K": [0.045, 0.45, 4.4, null], "900 K": [0.044, 0.44, 4.3, null]}}, "fermi_level_above_the_conduction_band_bottom_eV": {"300 K": [-0.06, 0.01, 0.13, null], "600 K": [-0.18, -0.05, 0.11, null], "900 K": [-0.31, -0.13, 0.09, null]}, "conductivity_mass_in_electron_masses": {"300 K": [0.58, 0.58, 0.59, null], "600 K": [0.59, 0.59, 0.6, null], "900 K": [0.6, 0.61, 0.62, null]}, "seebeck_mass_in_electron_masses": {"300 K": [0.57, 0.57, 0.57, null], "600 K": [0.57, 0.57, 0.58, null], "900 K": [0.58, 0.58, 0.58, null]}, "highest_power_factor_over_relaxation_time_1e10_W_per_m_K2_s": {"300 K": 3.1, "600 K": 8.7, "900 K": 16}, "doping_at_that_power_factor_per_cm3": {"300 K": 4e+19, "600 K": 1e+20, "900 K": 2e+20}, "seebeck_coefficient_at_that_power_factor_microvolt_per_K": {"300 K": -128, "600 K": -134, "900 K": -133}, "gap_of_these_bands_eV": 4.16}, "ground_state": {"method": "r²SCAN", "program": "dft", "energy_above_hull_meV_per_atom": 0, "magnetic_order": "none"}, "notes_on_the_results": {"notes": ["The bands have a gap of 4.16 eV, against a gap of 4.16 eV without spin–orbit coupling.", "Within 0.3 eV of their bottom, the conduction bands have minima at Γ (one valley).", "The sums count the calculated bands' states within 1.2 eV of the band edges, with BoltzTraP2's limit on the Fermi function's argument (fd._FD_XMAX) set to 60. For the second set, our script finds the mean squared velocity at each energy in bins of 0.005 meV, on up to eight randomly shifted k-meshes.", "BoltzTraP2 interpolated the bands from 312 k-points that symmetry leaves distinct, and misses further points near the edges by about 1 meV. The crystal's lattice planes lie up to 10.0 Å apart, so each k-point near a band edge was put on a line of 12 across the zone, at right angles to those planes. As a check, the sums were repeated with lines of half as many, and with a Fourier series that is smoother from one line to the next, each time with other random shifts. That changes the given tables of Seebeck coefficients and conductivities by 5% or less, with a coefficient's size taken as at least 86 μV/K and at most 500. Any that it changes by over 5%, or doesn't give, is null, as is an axis's coefficient wherever its conductivity is. So is any mass or power factor that rests on one, or itself changes by over 10%, or whose best doping isn't settled.", "A Seebeck coefficient is also null where the Fermi level would lie over 0.5 eV beyond the gap, which wasn't calculated."]}, "run_times": {"this_property": ["r²SCAN+SOC single point with band energies, 3 runs (24 atoms, 24 k-points): from 19 s (bands at 42 k-points) to 85 s (bands at 79 k-points) on 16 vCPUs, summing to 2.5 min.", "r²SCAN+SOC single point with band energies (24 atoms, 24 k-points, bands at 193 k-points): 3.7 min on 16 vCPUs (Intel Xeon).", "BoltzTraP2, band interpolation and Boltzmann transport, 3 runs (24 atoms, 6 bands): from 9 s (312 irreducible k-points) to 10 s (223 irreducible k-points) on 4 vCPUs (AMD EPYC), summing to 29 s.", "BoltzTraP2, band interpolation and search for valleys (24 atoms, 6 bands, 125 irreducible k-points): 3 s on 4 vCPUs (AMD EPYC).", "Together these used 1.7 vCPU-hours."]}}